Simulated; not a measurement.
{"formula": "Nb5Ru6Pt", "space_group": "Immm", "property": "relaxed structure and formation energy", "method": {"name": "r²SCAN", "program": "dft", "known_error": "On alloys and other crystals with few anions or none in our tests, it missed measured formation enthalpies by 0.05 eV per atom and volumes by 1.5% on average. Its competing phases and elements may have used any of our builds. Put on one zero, their energies agreed within 0.13 meV per atom in nine of ten, but about one magnetic run in fifty ended in another state."}, "notes": ["A learned potential took the relaxation's first steps, and DFT finished it. No distortion of lower symmetry was looked for, except any that an order of spins or orbitals brings, so the crystal may be unstable against one.", "The values with spin–orbit coupling rest on a further run, with no atom moved. All the others leave it out.", "The hull is built from a list of measured and predicted phases of these elements, in the same method. Most of those were relaxed by a learned potential and then loosely by DFT, which in a few left the potential's cell as it was.", "In our tests the cohesive energies of 22 transition metals missed by 0.4 eV per atom on average, and a compound carries its elements' errors in proportion.", "The states at the Fermi level are averaged over about 0.1 eV.", "A label such as Nb1 counts that element's sites, in the structure's order.", "The formation energy is relative to bcc Nb, hcp Ru and fcc Pt.", "Our list of phases has no other structure of this formula, so none was compared."], "values": {"formation_energy_eV_per_atom": -0.312, "energy_above_hull_meV_per_atom": 57, "cohesive_energy_eV_per_atom": 6.61, "band_gap_eV": 0.0, "states_at_fermi_level_per_eV_per_atom": 0.67, "unenhanced_sommerfeld_coefficient_mJ_per_K2_per_mol_of_atoms": 1.59, "density_g_per_cm3": 11.24, "volume_Å3_per_atom": 15.59, "magnetic_order": "none", "formation_energy_with_spin_orbit_eV_per_atom": -0.311, "band_gap_with_spin_orbit_eV": 0.0, "states_at_fermi_level_with_spin_orbit_per_eV_per_atom": 0.66, "dimensions_of_bonding": 3, "is_polar": false, "nearest_neighbours_Å": {"Nb–Ru": 2.61, "Nb–Pt": 2.81}, "neighbours": {"Nb1": "8 Ru (4 at 2.61 and 4 at 2.67 Å) and 4 Nb at 3.16 Å", "Nb2": "8 Ru (2 at 2.64, 4 at 2.85 and 2 at 2.87 Å), 2 Pt at 2.81 Å and 4 Nb (2 at 3.12 and 2 at 3.45 Å)", "Nb3": "8 Ru (2 at 2.65, 4 at 2.66 and 2 at 2.75 Å) and 6 Nb (2 at 3.12, 2 at 3.16 and 2 at 3.45 Å)", "Ru1": "6 Nb (2 at 2.61, 2 at 2.64 and 2 at 2.75 Å), 2 Pt at 2.88 Å and 5 Ru (1 at 2.97 and 4 at 3.05 Å)", "Ru2": "7 Nb at 2.65 to 2.87 Å, 1 Pt at 2.85 Å and 5 Ru (2 at 2.98, 2 at 3.05 and 1 at 3.13 Å)", "Pt": "4 Nb at 2.81 Å and 8 Ru (4 at 2.85 and 4 at 2.88 Å) [cuboctahedron]"}, "lowest_mixture_of_other_formulas": [{"formula": "NbRu", "space_group": "Immm", "share_of_atoms": 0.417, "formation_energy_eV_per_atom": -0.309, "structure_is_by_analogy": true}, {"formula": "Nb3Ru5", "space_group": "Pbam", "share_of_atoms": 0.333, "formation_energy_eV_per_atom": -0.292, "structure_is_from": "our own calculations"}, {"formula": "NbRuPt", "space_group": "Cmmm", "share_of_atoms": 0.25, "formation_energy_eV_per_atom": -0.571, "structure_is_from": "our own calculations"}], "energy_above_that_mixture_meV_per_atom": 57}, "structure": {"cell": {"a": 4.293, "b": 6.824, "c": 12.769}, "sites": [["Nb", "2a", 0, 0, 0], ["Nb", "4i", 0, 0, 0.3584], ["Nb", "4j", 0.5, 0, 0.1815], ["Ru", "4h", 0, 0.282, 0.5], ["Ru", "8l", 0, 0.2296, 0.1697], ["Pt", "2d", 0.5, 0, 0.5]], "relaxed_in": "r²SCAN", "before_relaxation": {"source": "a calculated one from the Alexandria database", "space_group": "Immm", "cell": {"a": 4.304, "b": 6.921, "c": 12.83}, "sites": [["Nb", "2a", 0, 0, 0], ["Nb", "4i", 0, 0, 0.3579], ["Nb", "4j", 0.5, 0, 0.1817], ["Ru", "4h", 0, 0.281, 0.5], ["Ru", "8l", 0, 0.2312, 0.1694], ["Pt", "2d", 0.5, 0, 0.5]]}}, "notes_on_the_results": {"notes": ["No lower state came from starting with parallel or opposed spins."]}, "run_times": {"relaxation_and_ground_state": ["The learned potential PET-MAD, first guess at the structure, which DFT may not use (12 atoms): 15 s on 4 vCPUs (AMD EPYC).", "r²SCAN single point, 8 runs (12 atoms): from 19 s (192 k-points, light settings) to 81 s (192 k-points, spin-polarised, light settings) on 4 vCPUs (Intel Xeon), summing to 6.0 min.", "r²SCAN single point, 3 runs (spin-polarised, light settings): from 18 s (12 atoms, 192 k-points) to 42 s (24 atoms, 96 k-points) on 16 vCPUs (Intel Xeon), summing to 86 s.", "r²SCAN relaxation, 2 runs (12 atoms): 13 s (192 k-points, 6 steps) and 25 s (480 k-points, 5 steps) on 16 vCPUs (Intel Xeon).", "r²SCAN single point with band energies (12 atoms, 243 k-points, bands at 193 k-points): 27 s on 16 vCPUs (Intel Xeon).", "r²SCAN single point with density of states (12 atoms, 135 k-points, 1,080-point k-mesh for the density of states): 24 s on 16 vCPUs (Intel Xeon).", "r²SCAN+SOC single point with density of states (12 atoms, 135 k-points, 1,080-point k-mesh for the density of states): 39 s on 16 vCPUs (Intel Xeon).", "Together these used 82 vCPU-minutes."]}}